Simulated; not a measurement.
{"material": "P4mm BaTiO₃(110), distorted by relaxation, on monolayer WS₂", "what": "A dielectric film's permittivity, and the inverse capacitance of its ideal interface, calculated in r²SCAN+rVV10", "check_against_measurements": "The interface capacitance from this method failed its check against measurements, so it is only an ideal, abrupt interface's and shouldn't be taken for a real device's. On six measured capacitors it did worse than guessing, being about 60 m²/F too low for two of amorphous Al₂O₃, for which sapphire stood in, and from 7 too low to 9 too high for the others. The permittivities were far better than guessing, but also missed the bars that were set beforehand: the static one through a few crystals with soft modes, and the electronic one narrowly.", "cell": {"method": "Both lattices are from r²SCAN+rVV10 in VASP, and the channel is strained to fit the film. This is the pair's smallest fit, whose faces needn't be those that would grow. The learned potential PET-MAD, with D3's dispersion, relaxed 32 placings and chose the endings and how the two lie, on a thicker channel that was then cut to one layer. r²SCAN+rVV10 in our DFT code then relaxed the stack to 0.01 eV/Å, within any symmetry that it nearly had, and with the channel's furthest plane of atoms held where that potential left it. The DFT runs have no spin. It wasn't searched for unstable modes, and nothing tests whether the two would react.", "film": {"bulk_lattice_lengths_A": [3.976, 3.976, 4.038], "atoms": 160, "thickness_between_outer_atoms_A": 22.1, "plane_at_the_interface_before_relaxing": "4 O"}, "channel": {"bulk_lattice_lengths_A": [3.167, 3.167, 12.419], "atoms": 30, "thickness_between_outer_atoms_A": 3.1, "plane_at_the_interface_before_relaxing": "10 S", "strain_in_the_plane": "+2.5% and +2.0%"}, "shortest_distance_across": "2.96 Å, from the channel's S to the film's O"}, "warnings": ["The film meets the channel with a bare cut of its crystal, whose atoms lack neighbours. A real, passivated face may lie further off, and each Å of vacuum adds 11.3 m²/F.", "Some of these results are doubtful; see the notes after them."], "definitions": "The permittivity is along the film's normal. For a film of thickness t, 1/C per area is t/(ε ε₀) plus this one interface's inverse capacitance, and a capacitor's other interface adds its own. t counts from where the film would begin if all its atoms had the density of its middle, and each Å by which that plane is moved into the film adds 11.29/ε m²/F. A negative value only means that the film acts thinner than t. The added oxide thickness is the same quantity in Å of SiO₂. The channel's quantum capacitance is left out, and is a further term in series, which can be far larger. Here t counts from 2.30 Å above the channel's highest atom. Our DFT code's own output counts t from the input's dielectric_boundary, midway between the two sides, so it prints another value.", "with_relaxed_ions": {"method": "r²SCAN+rVV10, on 6×3 k-points with 0.026 eV of Fermi–Dirac smearing. A charged sheet over the film draws in 3×10¹² electrons per cm², and the values come from a straight line through the potential's change in the film. The ions relax in its field, at 0 K, with the film free along its normal and in shear but clamped in its plane. Constant forces cancel those that the first relaxation left.", "program": "Our DFT code (PAW, 500 eV)", "known_error": "The permittivity was a median of 4% from measurements at room temperature, on 39 crystals, but four of the five measured above 30 came out 18 to 110% too high. The inverse capacitance failed its check, and in trials on about 40 stacks a thicker film, a tighter relaxation or an electrode's finer k-mesh moved it by up to 0.8 m²/F, but for one that then fell into another structure.", "warnings": ["Some of these results are doubtful; see the notes after them."], "why_null": "The film is too thin or uneven for one permittivity, which varies by 38% in its middle. The bulk crystal is unstable at 0 K in this functional, so the static permittivity depends on how the film has distorted.", "errors_from_the_lines_bend_and_any_leak_alone": {"permittivity": 90.0, "inverse_capacitance_m2_per_F": 0.2}, "static_permittivity": null, "inverse_interface_capacitance_m2_per_F": 9.7, "added_oxide_thickness_A": 3.3, "notes_on_the_results": {"warnings": ["The gate stack's results may be inaccurate because the permittivity varies by 38.0% near the middle of the film. Use a thicker film of one material.", "So high a permittivity rests on a soft mode, and is very sensitive to the lattice and the temperature."]}}, "with_frozen_ions": {"method": "r²SCAN+rVV10, on 6×3 k-points with 0.026 eV of Fermi–Dirac smearing. A charged sheet over the film draws in 3×10¹² electrons per cm², and the values come from a straight line through the potential's change in the film. The ions are frozen.", "program": "Our DFT code (PAW, 500 eV)", "known_error": "The permittivity was 5% too high on average, against 36 measured crystals. This inverse capacitance wasn't compared with measurements. A k-mesh twice as fine moved it by up to 0.3 m²/F on ten electrodes. VASP repeated it within 0.5 on five of the six stacks that had a value in both codes.", "errors_from_the_lines_bend_and_any_leak_alone": {"permittivity": 0.03, "inverse_capacitance_m2_per_F": 0.1}, "electronic_permittivity": 5.59, "inverse_interface_capacitance_m2_per_F": 11.9, "added_oxide_thickness_A": 4.1}, "bulk_crystal": {"method": "The dielectric response of the film's bulk crystal in r²SCAN+rVV10, along the film's normal, at 0 K and in a fixed cell", "program": "our DFT code", "known_error": "Against measurements, the electronic value was 5% too high on average (41 crystals). The static one was a median of 5% off (43), but up to 60% too high where a mode is soft, and over three times too high in rutile.", "why_null": "The crystal has an unstable mode at 0 K, and so no static permittivity.", "pressure_at_this_lattice_GPa": 0.0, "static_permittivity": null, "electronic_permittivity": 5.81}, "structure": {"about": "As relaxed above. The first 160 atoms are the film's.", "cell_in_the_plane_A": [[0.0, 5.623], [-16.152, 0.0]], "symbols": "O Ba Ti O O O Ba Ti O O O Ba Ti O O O Ba Ti O O O Ba Ti O O O Ba Ti O O O Ba Ti O O O Ba Ti O O O Ba Ti O O O Ba Ti O O O Ba Ti O O O Ba Ti O O O Ba Ti O O O Ba Ti O O O Ba Ti O O O Ba Ti O O O Ba Ti O O O Ba Ti O O O Ba Ti O O O Ba Ti O O O Ba Ti O O O Ba Ti O O O Ba Ti O O O Ba Ti O O O Ba Ti O O O Ba Ti O O O Ba Ti O O O Ba Ti O O O Ba Ti O O O Ba Ti O O O Ba Ti O O O Ba Ti O O S W S S W S S W S S W S S W S S W S S W S S W S S W S S W S", "positions_A": "-10.14 4.32 33.71; -12.13 2.94 32.69; -10.10 5.53 32.47; -8.14 0.24 32.53; -10.15 1.68 31.24; -10.14 4.42 31.05; -12.12 5.73 29.71; -10.03 2.83 29.76; -8.17 2.95 29.76; -10.15 4.37 28.28; -10.15 1.55 28.38; -12.11 2.90 26.92; -10.04 0.02 26.91; -8.17 0.14 26.91; -10.15 1.57 25.50; -10.15 4.38 25.51; -12.11 0.09 24.09; -10.03 2.84 24.10; -8.17 2.94 24.10; -10.15 4.37 22.66; -10.15 1.56 22.70; -12.11 2.90 21.27; -10.03 0.03 21.27; -8.17 0.13 21.27; -10.15 1.56 19.86; -10.15 4.38 19.87; -12.11 0.08 18.44; -10.04 2.83 18.46; -8.17 2.95 18.46; -10.15 4.36 16.98; -10.15 1.55 17.08; -12.11 2.92 15.66; -10.03 5.64 15.60; -8.17 0.14 15.61; -10.14 1.61 14.33; -10.15 4.50 14.12; -12.14 0.13 12.63; -10.09 2.72 12.91; -8.13 3.04 12.83; -10.14 1.50 11.67; -6.10 4.32 33.71; -8.10 2.94 32.69; -6.06 5.53 32.47; -4.10 0.24 32.53; -6.11 1.68 31.24; -6.10 4.42 31.05; -8.08 5.73 29.71; -5.99 2.83 29.76; -4.13 2.95 29.76; -6.11 4.37 28.28; -6.11 1.55 28.38; -8.07 2.90 26.92; -6.00 0.02 26.91; -4.13 0.14 26.91; -6.11 1.57 25.50; -6.11 4.38 25.51; -8.07 0.09 24.09; -5.99 2.84 24.09; -4.13 2.94 24.10; -6.11 4.37 22.66; -6.11 1.56 22.70; -8.07 2.90 21.28; -5.99 0.03 21.27; -4.13 0.13 21.27; -6.11 1.56 19.86; -6.11 4.38 19.87; -8.07 0.08 18.44; -6.00 2.83 18.46; -4.13 2.95 18.46; -6.11 4.36 16.99; -6.11 1.56 17.09; -8.08 2.92 15.66; -5.99 5.63 15.60; -4.13 0.14 15.61; -6.11 1.61 14.33; -6.12 4.48 14.13; -8.10 5.73 12.66; -6.06 2.70 12.90; -4.12 3.04 12.82; -6.11 1.46 11.68; -2.06 4.32 33.71; -4.06 2.94 32.69; -2.02 5.53 32.47; -0.06 0.24 32.53; -2.07 1.68 31.24; -2.07 4.42 31.05; -4.04 5.73 29.71; -1.95 2.83 29.76; -0.09 2.95 29.76; -2.07 4.37 28.28; -2.07 1.55 28.38; -4.03 2.90 26.92; -1.96 0.02 26.91; -0.09 0.14 26.91; -2.07 1.57 25.50; -2.07 4.38 25.51; -4.03 0.09 24.09; -1.95 2.84 24.09; -0.10 2.94 24.10; -2.07 4.37 22.66; -2.07 1.56 22.70; -4.03 2.90 21.27; -1.95 0.03 21.27; -0.10 0.13 21.27; -2.07 1.56 19.86; -2.07 4.38 19.87; -4.03 0.08 18.44; -1.96 2.83 18.46; -0.09 2.95 18.46; -2.07 4.36 16.98; -2.07 1.55 17.08; -4.05 2.92 15.65; -1.95 5.64 15.60; -0.10 0.14 15.59; -2.07 1.61 14.33; -2.08 4.49 14.12; -4.06 5.73 12.66; -2.01 2.72 12.91; -0.08 3.05 12.84; -2.07 1.50 11.67; -14.18 4.32 33.71; -0.02 2.94 32.69; -14.13 5.53 32.47; -12.18 0.24 32.53; -14.19 1.68 31.24; -14.18 4.42 31.05; -16.16 5.73 29.71; -14.07 2.83 29.76; -12.21 2.95 29.76; -14.19 4.37 28.28; -14.18 1.55 28.38; -16.15 2.90 26.92; -14.07 0.02 26.91; -12.21 0.14 26.91; -14.19 1.57 25.50; -14.19 4.38 25.51; -16.15 0.09 24.09; -14.07 2.84 24.10; -12.21 2.94 24.10; -14.19 4.37 22.66; -14.19 1.56 22.70; -16.15 2.90 21.27; -14.07 0.03 21.27; -12.21 0.13 21.27; -14.19 1.56 19.85; -14.19 4.38 19.87; -16.15 0.08 18.44; -14.08 2.83 18.46; -12.21 2.95 18.46; -14.19 4.36 16.97; -14.19 1.55 17.08; -16.16 2.92 15.66; -14.07 5.64 15.60; -12.21 0.14 15.60; -14.18 1.61 14.32; -14.19 4.51 14.10; -0.02 0.14 12.63; -14.12 2.75 12.92; -12.17 3.05 12.85; -14.18 1.56 11.65; -15.81 2.90 6.01; -1.27 1.99 7.57; -15.79 2.92 9.10; -2.89 2.93 6.03; -4.50 2.01 7.59; -2.87 2.95 9.12; -1.27 0.12 6.02; -2.88 4.80 7.56; -1.24 0.10 9.09; -6.11 2.94 6.04; -7.72 2.01 7.59; -6.11 2.96 9.13; -4.50 0.14 6.05; -6.11 4.82 7.58; -4.48 0.13 9.12; -9.33 2.93 6.03; -10.95 1.99 7.57; -9.35 2.95 9.12; -7.72 0.14 6.05; -9.34 4.81 7.57; -7.74 0.13 9.12; -12.56 2.91 6.01; -14.19 1.98 7.56; -12.58 2.93 9.10; -10.94 0.12 6.02; -12.57 4.78 7.53; -10.98 0.10 9.09; -14.18 0.11 6.00; -15.80 4.78 7.53; -14.19 0.09 9.07"}, "notes_on_the_results": {"warnings": ["In the film's middle, bonds have changed by 0.06 Å rms and the spacing by +0.4%. So it is no longer quite the named crystal."]}, "run_times": ["structure search with the learned potential PET-MAD and D3 (220 atoms): 529 s on 16 vCPUs (AMD EPYC).", "r²SCAN+rVV10 relaxation of the stack in our DFT code (190 atoms): 1,486 s on 32 vCPUs (AMD EPYC).", "r²SCAN+rVV10 gating of the stack with frozen ions in our DFT code (190 atoms): 1,093 s on 60 vCPUs (Intel Xeon).", "r²SCAN+rVV10 gating of the stack with relaxed ions in our DFT code (190 atoms): 6,320 s on 60 vCPUs (AMD EPYC).", "r²SCAN+rVV10 dielectric response of the bulk crystal in our DFT code (5 atoms): 34 s on 16 vCPUs (AMD EPYC)."]}